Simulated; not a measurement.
{"material": "amorphous La₀.₇Si₀.₃O₁.₆₅ on monolayer MoSe₂", "family": "amorphous insulators on monolayer channels", "design": {"channel": "MoSe2", "host": "La", "guest": "Si", "share": 0.3, "nitrogen": 0}, "what": "one periodic stack of amorphous La₀.₇Si₀.₃O₁.₆₅ and monolayer MoSe₂, with two interfaces", "formula": "La30Mo12H8O75Se24Si13", "method": "A stack is periodic, with one perfect trigonal prismatic sheet of 12 formula units between the two faces of a film of the insulator. The film was melted and quenched alone by the learned potential PET-MAD, with every mass set to 25 u, and four hydrogens on each face, which extra anions balance (two H₂O in an oxide). Restraints kept it within 21 Å, the anions apart, and each hydrogen on an anion near its face. That potential, with D3's dispersion, laid the sheet on the film and set the stack's height. Then r²SCAN+rVV10 relaxed its atoms for up to about eight steps at Γ, and r²SCAN at one other k-point lined up the sheet and the film's middle by the potentials at their atoms. The insulator's edges are medians over 6 cells of the glass alone, which PET-MAD quenched and r²SCAN relaxed. They are from PBE0 with 1/ε∞ of exact exchange, in one snapshot of PET-MAD's zero-point and 300 K vibrations. The sheet is cut from the 2H crystal, as r²SCAN+rVV10 relaxes that. Its edges are the free sheet's in HSE06, each moved as spin–orbit coupling moves r²SCAN's. The code is our DFT code, but for the crystal, the spin–orbit shifts and the glass's ε∞, which are VASP's.", "check_against_measurements": {"summary": "This method failed its check, against 20 barriers for holes by photoemission on MoS₂ and WS₂ of one or more layers. A change of insulator was 1.31 eV off (root mean square), where 0.5 was allowed and predicting no change gives 1.28. The values were 1.0 eV off, and the worst, one each of TiO₂ and ZnO, 2.5 eV. Three changes of channel on silica were 0.95 eV off, against 0.57. Six conduction edges by internal photoemission were from 0.4 eV too low to 1.4 eV too high. These figures are from before hydrogen was tethered to the anions in the melt. The channel's gap, which the barrier for electrons subtracts, is unchecked, as are the density, the permittivity and the bonds.", "properties": {}}, "caveats": ["The barriers rest on the dipoles of the film's faces, which the potential and the assumed amount of hydrogen set, and the standard errors leave that out. The potential feels no long-range field, and nothing keeps a film unpolarised. So a stack's barriers are for the film's middle, between faces whose own can differ by 2 eV. An insulator that is grown on a sheet may meet it quite differently, and its screening of the sheet's gap isn't included.", "A stack has a gap if r²SCAN gives it over 0.3 eV at its one k-point. The others are averaged in, and the mean is unsound if they are the majority.", "By our own rule, a cell is partly crystallised if its cations' strongest Bragg peak is over half a perfect crystal's. Glassy ones have 0.15 to 0.4 of it, and some lie between.", "The hybrid's gaps of these glasses can miss those of real films by about 2 eV either way. Silica's is 9.9 eV against a measured 8.9 (Afanas'ev and Stesmans, 2000).", "The quick quench leaves defects in some films, such as molecules of water, or silicon with under four anions."], "this_stack": {"electron_barrier_ev": 3.368, "hole_barrier_ev": 0.859, "r2scan_gap_at_one_k_point_ev": 1.517}, "mean_of_all_stacks": {"electron_barrier_ev": 3.182, "hole_barrier_ev": 1.05, "percent_with_a_gap": 100.0}, "partly_crystallised": false, "strongest_bragg_peak_of_the_cations": 0.19, "closest_pair_across_without_hydrogen": {"atoms": "Se–O", "angstrom": 2.97}, "hydrogens_on_no_anion": 0, "oxygens_with_two_or_more_hydrogens": 0, "silicons_with_under_four_anions": 0, "quench_ps": 15.0, "structure_from_learned_potential": {"lattice_angstrom": [[11.46, 0.0, 0.0], [-5.73, 9.924, 0.0], [0.0, 0.0, 25.664]], "sites_fractional": [["Mo", 0.1372, 0.649, 0.0584], ["Se", 0.8052, 0.3166, 0.9919], ["Se", 0.8053, 0.3169, 0.1214], ["Mo", 0.3036, 0.9825, 0.0582], ["Se", 0.973, 0.6505, 0.993], ["Se", 0.9706, 0.6495, 0.1218], ["Mo", 0.1382, 0.1491, 0.0571], ["Se", 0.8054, 0.8165, 0.992], ["Se", 0.8051, 0.817, 0.1196], ["Mo", 0.3041, 0.4824, 0.0578], ["Se", 0.9723, 0.1495, 0.9919], ["Se", 0.9718, 0.1504, 0.1207], ["Mo", 0.4702, 0.8161, 0.0586], ["Se", 0.1379, 0.4834, 0.9937], ["Se", 0.1372, 0.4813, 0.1222], ["Mo", 0.4726, 0.3176, 0.0569], ["Se", 0.1392, 0.9831, 0.9926], ["Se", 0.1367, 0.9824, 0.1219], ["Mo", 0.6374, 0.6487, 0.0569], ["Se", 0.3048, 0.3166, 0.9931], ["Se", 0.3055, 0.3156, 0.1217], ["Mo", 0.8053, 0.9846, 0.0564], ["Se", 0.4693, 0.6502, 0.994], ["Se", 0.4716, 0.6488, 0.1223], ["Mo", 0.6397, 0.1502, 0.0569], ["Se", 0.302, 0.8153, 0.9952], ["Se", 0.3042, 0.8166, 0.1233], ["Mo", 0.8059, 0.4835, 0.0569], ["Se", 0.4705, 0.1484, 0.9933], ["Se", 0.4741, 0.1514, 0.121], ["Mo", 0.973, 0.8163, 0.0567], ["Se", 0.6392, 0.4836, 0.9924], ["Se", 0.6389, 0.4831, 0.1215], ["Mo", 0.9712, 0.316, 0.0569], ["Se", 0.6353, 0.9804, 0.9933], ["Se", 0.6397, 0.9846, 0.1218], ["O", 0.7745, 0.0224, 0.4465], ["La", 0.217, 0.9966, 0.7457], ["La", 0.9648, 0.8723, 0.5168], ["O", 0.5883, 0.9844, 0.7847], ["O", 0.6762, 0.1397, 0.6991], ["O", 0.7737, 0.166, 0.5283], ["O", 0.9772, 0.5057, 0.6806], ["O", 0.5721, 0.8939, 0.6193], ["O", 0.2322, 0.3398, 0.7745], ["O", 0.0466, 0.2266, 0.8532], ["La", 0.5319, 0.7491, 0.5298], ["O", 0.0416, 0.4889, 0.7765], ["La", 0.0486, 0.3233, 0.7104], ["O", 0.6368, 0.7333, 0.2788], ["O", 0.2465, 0.3818, 0.492], ["La", 0.9176, 0.3396, 0.8526], ["La", 0.1978, 0.5391, 0.4634], ["O", 0.6565, 0.5872, 0.403], ["O", 0.3075, 0.2349, 0.614], ["La", 0.7659, 0.576, 0.8497], ["La", 0.0272, 0.7299, 0.6349], ["La", 0.3797, 0.3669, 0.6948], ["O", 0.3292, 0.3688, 0.38], ["O", 0.0755, 0.9411, 0.4407], ["Si", 0.6989, 0.5734, 0.4627], ["O", 0.3681, 0.7247, 0.784], ["O", 0.3927, 0.9841, 0.5488], ["La", 0.5174, 0.3092, 0.3808], ["O", 0.8415, 0.5452, 0.7574], ["La", 0.8437, 0.8176, 0.2449], ["La", 0.1858, 0.1939, 0.4383], ["La", 0.568, 0.0751, 0.8727], ["O", 0.8593, 0.6239, 0.247], ["Si", 0.2688, 0.8274, 0.5544], ["O", 0.9894, 0.1416, 0.3771], ["O", 0.5912, 0.1955, 0.3274], ["Si", 0.9167, 0.5413, 0.2765], ["Si", 0.4249, 0.8812, 0.7702], ["O", 0.8956, 0.5497, 0.3433], ["La", 0.4782, 0.0379, 0.6368], ["O", 0.2965, 0.0998, 0.361], ["O", 0.4325, 0.6744, 0.4472], ["Si", 0.1737, 0.2335, 0.8232], ["La", 0.1763, 0.1041, 0.2898], ["O", 0.3008, 0.7415, 0.5132], ["La", 0.3945, 0.6868, 0.6618], ["O", 0.9651, 0.5647, 0.8696], ["La", 0.641, 0.3248, 0.7455], ["La", 0.625, 0.4898, 0.5876], ["O", 0.0033, 0.884, 0.3031], ["O", 0.1216, 0.816, 0.5478], ["O", 0.8632, 0.6731, 0.4648], ["O", 0.4153, 0.1866, 0.7272], ["O", 0.7526, 0.1004, 0.3544], ["O", 0.4874, 0.9231, 0.3587], ["O", 0.5888, 0.4835, 0.7911], ["La", 0.8179, 0.9783, 0.6319], ["La", 0.4267, 0.5538, 0.8141], ["O", 0.1357, 0.1379, 0.6906], ["O", 0.373, 0.1695, 0.4594], ["La", 0.7217, 0.6802, 0.7247], ["La", 0.8689, 0.3653, 0.5904], ["O", 0.5689, 0.122, 0.4208], ["Si", 0.0611, 0.5945, 0.3527], ["O", 0.7637, 0.0921, 0.8768], ["Si", 0.7157, 0.0613, 0.7412], ["O", 0.4011, 0.897, 0.7101], ["O", 0.8503, 0.5638, 0.5888], ["La", 0.8681, 0.9943, 0.8283], ["La", 0.5603, 0.1866, 0.5057], ["Si", 0.5977, 0.0825, 0.3621], ["O", 0.4146, 0.8364, 0.8874], ["O", 0.6203, 0.2684, 0.591], ["O", 0.0726, 0.4692, 0.375], ["O", 0.7866, 0.8838, 0.3699], ["O", 0.8511, 0.17, 0.7728], ["O", 0.9439, 0.2232, 0.6324], ["O", 0.9453, 0.0803, 0.2523], ["O", 0.8255, 0.7804, 0.8079], ["O", 0.0625, 0.4435, 0.5433], ["O", 0.5948, 0.6329, 0.8804], ["Si", 0.9886, 0.5695, 0.7392], ["Si", 0.8338, 0.0758, 0.5052], ["O", 0.9953, 0.1363, 0.503], ["O", 0.6955, 0.2951, 0.8353], ["O", 0.1822, 0.324, 0.2928], ["O", 0.8728, 0.3901, 0.2604], ["Si", 0.8326, 0.0352, 0.3876], ["O", 0.1143, 0.0767, 0.8065], ["La", 0.5374, 0.7365, 0.3696], ["O", 0.3126, 0.2972, 0.8597], ["O", 0.3815, 0.576, 0.3157], ["O", 0.2142, 0.9783, 0.6517], ["O", 0.0916, 0.7324, 0.7398], ["O", 0.4845, 0.6019, 0.5985], ["La", 0.1517, 0.3126, 0.5715], ["O", 0.7489, 0.944, 0.7245], ["O", 0.6146, 0.463, 0.6787], ["O", 0.0846, 0.6148, 0.2889], ["La", 0.3008, 0.9525, 0.4145], ["O", 0.4896, 0.607, 0.7248], ["O", 0.6456, 0.4143, 0.4748], ["O", 0.2238, 0.522, 0.8664], ["O", 0.2313, 0.4421, 0.6608], ["La", 0.1851, 0.6976, 0.8431], ["O", 0.8544, 0.7924, 0.652], ["O", 0.4324, 0.3709, 0.2957], ["O", 0.2989, 0.1191, 0.2218], ["O", 0.2686, 0.7765, 0.6139], ["O", 0.6493, 0.6329, 0.5105], ["Si", 0.1777, 0.0945, 0.6355], ["O", 0.7778, 0.9327, 0.5384], ["O", 0.1283, 0.7253, 0.3894], ["O", 0.0562, 0.0408, 0.5931], ["La", 0.9147, 0.7654, 0.3801], ["La", 0.9646, 0.2848, 0.307], ["Si", 0.3252, 0.4198, 0.3214], ["O", 0.3482, 0.9392, 0.807], ["H", 0.5473, 0.6641, 0.2686], ["H", 0.3708, 0.104, 0.2118], ["H", 0.9516, 0.1142, 0.2172], ["H", 0.4458, 0.367, 0.2589], ["H", 0.3014, 0.2802, 0.8967], ["H", 0.58, 0.6542, 0.9152], ["H", 0.4336, 0.7894, 0.9143], ["H", 0.2228, 0.4991, 0.9026]]}, "structure_after_r2scan": {"lattice_angstrom": [[11.46, 0.0, 0.0], [-5.73, 9.924, 0.0], [0.0, 0.0, 25.664]], "sites_fractional": [["Mo", 0.0797, 0.6017, 0.061], ["Se", 0.7491, 0.2714, 0.9951], ["Se", 0.7482, 0.2693, 0.1253], ["Mo", 0.2472, 0.9356, 0.0612], ["Se", 0.9137, 0.6033, 0.9963], ["Se", 0.9144, 0.601, 0.1262], ["Mo", 0.082, 0.1026, 0.0612], ["Se", 0.7499, 0.7705, 0.9971], ["Se", 0.748, 0.7695, 0.1257], ["Mo", 0.2473, 0.436, 0.0603], ["Se", 0.9158, 0.1025, 0.9958], ["Se", 0.9154, 0.1049, 0.1249], ["Mo", 0.4143, 0.7706, 0.0608], ["Se", 0.0806, 0.4365, 0.9953], ["Se", 0.0809, 0.4352, 0.1257], ["Mo", 0.415, 0.2695, 0.0609], ["Se", 0.0809, 0.9354, 0.9963], ["Se", 0.082, 0.9365, 0.1267], ["Mo", 0.5807, 0.6022, 0.0612], ["Se", 0.2478, 0.2686, 0.9963], ["Se", 0.2488, 0.2704, 0.1258], ["Mo", 0.7489, 0.9375, 0.0611], ["Se", 0.4147, 0.6039, 0.9965], ["Se", 0.4132, 0.6026, 0.1255], ["Mo", 0.5827, 0.1031, 0.0598], ["Se", 0.2447, 0.7679, 0.9968], ["Se", 0.2471, 0.769, 0.1261], ["Mo", 0.7477, 0.4363, 0.0609], ["Se", 0.4138, 0.1019, 0.9956], ["Se", 0.4167, 0.103, 0.1248], ["Mo", 0.9158, 0.7691, 0.0615], ["Se", 0.5813, 0.4364, 0.9961], ["Se", 0.5809, 0.4355, 0.1261], ["Mo", 0.9149, 0.27, 0.0601], ["Se", 0.5838, 0.936, 0.9961], ["Se", 0.5813, 0.9376, 0.1257], ["O", 0.8074, 0.017, 0.4437], ["La", 0.2328, 0.0138, 0.7443], ["La", 0.9734, 0.8844, 0.5164], ["O", 0.6035, 0.0077, 0.7827], ["O", 0.691, 0.1562, 0.6958], ["O", 0.7975, 0.1897, 0.5162], ["O", 0.9964, 0.5223, 0.6828], ["O", 0.5947, 0.9072, 0.6199], ["O", 0.2479, 0.3567, 0.7746], ["O", 0.0613, 0.2483, 0.8529], ["La", 0.5605, 0.7725, 0.5331], ["O", 0.0638, 0.5123, 0.7791], ["La", 0.0649, 0.345, 0.7092], ["O", 0.6338, 0.7242, 0.2795], ["O", 0.2652, 0.3988, 0.4884], ["La", 0.9248, 0.3547, 0.8518], ["La", 0.212, 0.5589, 0.4614], ["O", 0.6829, 0.6112, 0.4097], ["O", 0.326, 0.2509, 0.6124], ["La", 0.7734, 0.5828, 0.8508], ["La", 0.0463, 0.7462, 0.6351], ["La", 0.396, 0.382, 0.6937], ["O", 0.3234, 0.3338, 0.367], ["O", 0.095, 0.9514, 0.4396], ["Si", 0.7295, 0.5969, 0.4683], ["O", 0.393, 0.7481, 0.7892], ["O", 0.4141, 0.0073, 0.5448], ["La", 0.523, 0.2906, 0.3668], ["O", 0.8584, 0.5592, 0.7604], ["La", 0.8501, 0.8321, 0.2543], ["La", 0.2063, 0.2056, 0.4403], ["La", 0.5761, 0.0902, 0.8723], ["O", 0.8831, 0.6459, 0.2429], ["Si", 0.2821, 0.8533, 0.5471], ["O", 0.0179, 0.1445, 0.3723], ["O", 0.6219, 0.1897, 0.3187], ["Si", 0.9405, 0.5605, 0.2705], ["Si", 0.4399, 0.8989, 0.7694], ["O", 0.916, 0.5593, 0.3375], ["La", 0.4967, 0.0538, 0.6339], ["O", 0.3339, 0.0891, 0.3496], ["O", 0.4527, 0.6921, 0.4539], ["Si", 0.1861, 0.2498, 0.823], ["La", 0.1815, 0.113, 0.2978], ["O", 0.288, 0.7836, 0.4933], ["La", 0.4113, 0.7021, 0.6598], ["O", 0.9793, 0.5807, 0.8729], ["La", 0.6567, 0.3383, 0.7446], ["La", 0.6476, 0.506, 0.5871], ["O", 0.0232, 0.892, 0.306], ["O", 0.1383, 0.8502, 0.5525], ["O", 0.8947, 0.6776, 0.4667], ["O", 0.4334, 0.2025, 0.7262], ["O", 0.7813, 0.1086, 0.3543], ["O", 0.517, 0.9254, 0.3616], ["O", 0.6017, 0.4955, 0.7903], ["La", 0.8444, 0.9986, 0.6332], ["La", 0.4431, 0.568, 0.8142], ["O", 0.1537, 0.1529, 0.6895], ["O", 0.3984, 0.1822, 0.4499], ["La", 0.7366, 0.6915, 0.7247], ["La", 0.888, 0.3802, 0.5859], ["O", 0.5959, 0.139, 0.4154], ["Si", 0.0814, 0.6027, 0.3472], ["O", 0.7698, 0.1025, 0.8772], ["Si", 0.7331, 0.0867, 0.7405], ["O", 0.4119, 0.9049, 0.7087], ["O", 0.8731, 0.5779, 0.5901], ["La", 0.8796, 0.0104, 0.8244], ["La", 0.5837, 0.2089, 0.5013], ["Si", 0.6242, 0.0852, 0.3598], ["O", 0.4038, 0.8618, 0.8977], ["O", 0.6408, 0.2787, 0.589], ["O", 0.0869, 0.4745, 0.37], ["O", 0.8098, 0.8895, 0.3604], ["O", 0.8609, 0.2046, 0.7728], ["O", 0.9639, 0.2438, 0.6303], ["O", 0.957, 0.0874, 0.2528], ["O", 0.8249, 0.7927, 0.8105], ["O", 0.0895, 0.4682, 0.5405], ["O", 0.5956, 0.6223, 0.8863], ["Si", 0.0064, 0.5879, 0.7408], ["Si", 0.8577, 0.0934, 0.5013], ["O", 0.0193, 0.1555, 0.5019], ["O", 0.7037, 0.3141, 0.8397], ["O", 0.1913, 0.3408, 0.2841], ["O", 0.8974, 0.4112, 0.2512], ["Si", 0.8611, 0.0385, 0.3832], ["O", 0.1268, 0.0931, 0.8064], ["La", 0.5618, 0.7374, 0.3754], ["O", 0.3223, 0.3126, 0.8614], ["O", 0.3867, 0.5776, 0.3264], ["O", 0.236, 0.9958, 0.6506], ["O", 0.1057, 0.7516, 0.7401], ["O", 0.4985, 0.6112, 0.5963], ["La", 0.1763, 0.3353, 0.5698], ["O", 0.7804, 0.9771, 0.7277], ["O", 0.6324, 0.4753, 0.6791], ["O", 0.1078, 0.6307, 0.2839], ["La", 0.3245, 0.9506, 0.4153], ["O", 0.5066, 0.6246, 0.724], ["O", 0.6628, 0.4432, 0.4901], ["O", 0.2612, 0.5582, 0.8734], ["O", 0.2481, 0.4597, 0.6602], ["La", 0.1991, 0.7137, 0.8445], ["O", 0.8733, 0.8069, 0.6526], ["O", 0.4456, 0.3911, 0.2855], ["O", 0.2528, 0.1016, 0.2148], ["O", 0.2962, 0.7859, 0.6013], ["O", 0.7051, 0.6836, 0.5145], ["Si", 0.1963, 0.1103, 0.634], ["O", 0.7993, 0.9612, 0.5405], ["O", 0.1482, 0.7302, 0.3856], ["O", 0.0728, 0.0572, 0.5927], ["La", 0.9416, 0.771, 0.3827], ["La", 0.972, 0.2952, 0.3023], ["Si", 0.3309, 0.4228, 0.3162], ["O", 0.3634, 0.958, 0.806], ["H", 0.5396, 0.6614, 0.2731], ["H", 0.3164, 0.0698, 0.2175], ["H", 0.9921, 0.127, 0.219], ["H", 0.4682, 0.4127, 0.2494], ["H", 0.3061, 0.2913, 0.8981], ["H", 0.5732, 0.6393, 0.9205], ["H", 0.4226, 0.796, 0.9131], ["H", 0.2279, 0.4811, 0.8965]]}, "definitions": "The barrier for holes is the channel's valence edge less the insulator's, and that for electrons is the insulator's conduction edge less the channel's. By our own rule, the glass's valence edge passes over one filled level for every 20 anions, which in oxides usually puts it 0.2 to 0.7 eV under the highest, and with nitrogen can put it further. Its conduction edge passes over up to as many empty levels that are spread over fewer than ten atoms.", "run_times": ["r²SCAN and HSE06 on the channel in our DFT code, 2 runs (3 to 12 atoms): 10 to 58 s each on 16 vCPUs (AMD EPYC).", "melt, quench and vibrations of the glass with PET-MAD, 6 runs (98 atoms): 1,743 to 2,119 s each on 4 vCPUs (AMD EPYC).", "r²SCAN relaxation of the glass in our DFT code, 6 runs (98 atoms): 202 to 848 s each on 16 vCPUs (AMD EPYC, Intel Xeon).", "levels of the glass in our DFT code, once with HSE06 and twice with dielectric-dependent PBE0, 6 runs (98 atoms): 207 to 514 s each on 16 vCPUs (AMD EPYC).", "melt and quench of the film with PET-MAD, 16 runs (126 atoms): 1,905 to 2,427 s each on 4 vCPUs (AMD EPYC).", "relaxation of the sheet on the film with PET-MAD and D3, 16 runs (162 atoms): 372 to 684 s each on 4 vCPUs (AMD EPYC).", "r²SCAN+rVV10 relaxation of the stack in our DFT code, 15 runs (162 atoms): 91 to 214 s each on 16 vCPUs (AMD EPYC, Intel Xeon).", "r²SCAN+rVV10 relaxation of the stack in our DFT code, with no result as it stopped with an error, 2 runs: 268 to 333 s each on 16 vCPUs (AMD EPYC)."]}